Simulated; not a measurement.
{"step": "CH3CH(CH2)NH2* → CH2CH(CH2)NH2* + H*", "face": "NiAl(100)", "about": "Part of a network of reactions for the thermal atomic layer deposition of NiAl on itself. The slab was cut from the crystal at rev-vdW-DF2's lattice (a = 2.881 Å), and is 8.6 Å thick, with its lowest 57% of atoms held and Al outermost. In rev-vdW-DF2 its surface energy is 26% above that of the lowest face that was tried, (110), at chemical potentials midway between those of the film's equilibria with its two neighbouring solids. In rev-vdW-DF2's tests of this slab with Cl, CO and an adatom, a finer k-mesh than the energies' moved an energy of adsorption by up to 0.02 eV (1.4%), a wider cell (where the site was the same) by 0.007 eV (0.4%), and more held layers by 0.03 eV (1.9%), where the percentages are of those energies' mean size.", "method": "Plane-wave PAW DFT in our DFT code. rev-vdW-DF2 made the structures and vibrations, from starts that learned potentials proposed, and r²SCAN+rVV10, optB88-vdW and RPBE are single points on those structures. optB88-vdW is close kin to rev-vdW-DF2, so their agreement shows little, and RPBE has no dispersion, so it binds large fragments too weakly. A star marks what is adsorbed. Each fragment is alone in its cell on a clean face, where a film that grows is crowded and rough. Energies are electronic, with no zero-point energy unless they say so. The slab is Al48Ni36, with its lowest 48 atoms held, in a cell of 1.00 nm² by 25 Å, with a dipole correction. Its k-mesh is 2×2 shifted for structures and 3×3 shifted for energies, which are extrapolated from a Gaussian smearing of 0.2 eV. Each energy had a search for lower electronic states. rev-vdW-DF2's also tested for a magnet, and the other methods have spin only where it found one. Wavenumbers are with the slab held still, so by the reduced mass the stretch of a bond to one of its atoms is too low, by up to about half where that atom is much the lighter. Reactants and products are each at their lowest found, and apart, from runs that aren't among those timed here. Atoms count as bonded within 1.22 times the sum of their covalent radii plus 0.1 Å, and hollows of different stacking aren't told apart.", "search": "The learned potential PET-MAD began 18 scans and 40 guesses with the bonds half made, and refined the lowest, which it also tried at 24 other places. Another learned potential climbed from 32 copies of the lowest tops. DFT tried 2 of the lowest paths, and a lower one may exist. Moves between sites and conformers are taken to be faster than the step. One calculator jumped between all these structures, which is the likely cause of any warning on its trajectory's energy.", "known_errors": ["Against 15 barriers of small molecules on Ru, Rh, Ir and NiAl, derived from measurements (three are those of functionals that match molecular beams, one of them RPBE), the mean absolute error was 0.41 eV (46% of the mean size) in rev-vdW-DF2, 0.50 (55%) in r²SCAN+rVV10, 0.35 (39%) in optB88-vdW and 0.16 (18%) in RPBE. On average rev-vdW-DF2 put the 7 from the gas 0.56 eV (77%) too low, the 5 splittings on the surface 0.29 eV (31%) too low and the 3 recombinations 0.28 eV (22%) too high. In rev-vdW-DF2, 29 differences between them of over 0.2 eV (0.87 on average) were 58% off, and 86% had the right sign. So rev-vdW-DF2 missed our pass mark (0.2 eV and 25%, with differences under 50% off and 85% right in sign). RPBE met it. Trends between faces are barely tested. No measured case had a halogen, a precursor or a large ligand, or was on Mo or a silicide.", "A random 162 steps were searched again on PET-MAD alone, about three times as hard and from another seed. In rev-vdW-DF2 its top was over 0.1 eV lower (about 14% of a typical barrier) in 24, and that much higher in 11. Only 10 of the lower ones were converged saddles that lead to the products, and those were at most 0.5 eV lower.", "As a test of the program alone, VASP made r²SCAN+rVV10 single points on the same structures for 1099 steps of smaller fragments without spin. Its barriers differed from our DFT code's by a mean 0.004 eV (0.6% of their mean size), and by at most 0.03."], "outcome": "The top is a saddle that was converged on DFT's forces, with a negative curvature along its mode. DFT relaxations from its two sides gave the structures before and after it. Those could stop at 0.05 eV/Å, so either may be a shelf and no true minimum.", "top_above_the_reactants_eV": {"rev-vdW-DF2": 1.4, "r²SCAN+rVV10": 1.46, "optB88-vdW": 1.44, "RPBE": 1.66, "range": "0.26 eV, 17% of their mean size (0.06 eV without RPBE)"}, "reaction_energy_eV": {"rev-vdW-DF2": -0.37, "r²SCAN+rVV10": -0.41, "optB88-vdW": -0.43, "RPBE": -0.12, "range": "0.31 eV, 93% of their mean size (0.06 eV without RPBE)", "signs": "agree"}, "rates": {"about": "By transition-state theory, at kT/h over the highest in free energy of the top and the two sides, with no tunnelling, diffusion or count of equivalent paths. Where two fragments meet, a constant is per site, and is to be multiplied by both coverages. The adsorbate's atoms vibrate harmonically on a rigid slab, with imaginary modes and those under 50 cm⁻¹ raised to that, which understates the entropy of what is loosely bound.", "°C": [200, 300, 400], "forward": {"rev-vdW-DF2_zero_point_change_to_the_top_eV": -0.2, "rev-vdW-DF2_prefactor_over_the_top_at_300_°C_per_s": "1.1e+12", "log10_rate_constant_per_s": {"rev-vdW-DF2": [-0.8, 1.5, 3.1], "r²SCAN+rVV10": [-1.4, 1.0, 2.6], "optB88-vdW": [-1.3, 1.1, 2.8], "RPBE": [-3.6, -0.8, 1.1], "range": [2.8, 2.3, 2.0], "range_without_RPBE": [0.6, 0.5, 0.5]}}, "backward": {"rev-vdW-DF2_zero_point_change_to_the_top_eV": -0.05, "rev-vdW-DF2_prefactor_over_the_top_at_300_°C_per_s": "5.4e+12", "log10_rate_constant_per_s": {"rev-vdW-DF2": [-5.6, -2.4, -0.1], "r²SCAN+rVV10": [-6.7, -3.3, -0.9], "optB88-vdW": [-6.7, -3.3, -0.9], "RPBE": [-5.7, -2.5, -0.2], "range": [1.1, 0.9, 0.8], "range_without_RPBE": [1.1, 0.9, 0.8]}}}, "in_rev-vdW-DF2": {"apart": {"CH3CH(CH2)NH2*": "C to 1 Al; N to 1 Al", "CH2CH(CH2)NH2*": "C to 1 Al (×2); N to 1 Al", "H*": "H to 1 Al"}, "along_the_path": {"before": {"eV_against_the_top_on_the_structures_mesh": -1.22, "parting_C6–H7_Å": 1.1, "bonded": "C to 1 Al; N to 1 Al"}, "top": {"eV_against_the_top_on_the_structures_mesh": 0.0, "parting_C6–H7_Å": 1.44, "bonded": "C to 1 Al (×2); H to 2 Al; N to 1 Al"}, "after": {"eV_against_the_top_on_the_structures_mesh": -1.55, "parting_C6–H7_Å": 2.9, "bonded": "C to 1 Al (×2); H to 1 Al; N to 1 Al"}}, "at_the_top": {"bonds_to_the_slab_Å": {"C1–Al(s)": [2.06], "C6–Al(s)": [2.3], "H7–Al(s)": [1.9, 1.92], "N10–Al(s)": [2.02]}, "own_bonds_Å": {"C1–C4": 1.54, "C4–C6": 1.54, "C4–N10": 1.5}, "bader_charge_e": -1.54, "bader_charges_e": {"C1": -0.62, "C4": 0.31, "C6": -0.4, "N10": -1.21}, "work_function_eV": {"clean": 4.22, "with_it": 3.5}, "largest_move_of_a_slab_atom_Å": 0.2, "wavenumbers_cm-1": "1327i 134 138 173 293 333 373 400 423 584 607 632 680 768 848 915 955 1028 1034 1054 1115 1165 1197 1261 1296 1328 1382 1414 1546 2785 2870 2901 2958 2974 3257 3322", "structure_Å": "C1 0.00 0.00 2.15; H2 0.21 -1.02 2.51; H3 -0.90 0.34 2.70; C4 1.16 0.92 2.58; H5 1.13 1.05 3.68; C6 2.60 0.49 2.23; H7 2.40 -0.58 1.29; H8 3.29 1.35 2.36; H9 2.96 -0.27 2.94; N10 0.93 2.27 1.97; H11 0.00 2.62 2.26; H12 1.62 2.95 2.32; Al(s) -0.51 -0.15 0.16; Al(s) 3.28 0.55 0.03; Al(s) 1.83 -1.83 -0.05; Al(s) 0.97 2.28 -0.04"}}, "run_times": ["a search for a fragment's poses with the learned potential PET-MAD (96 atoms): 378 s on 16 vCPUs (Intel Xeon).", "a search for a step's saddles with the learned potential PET-MAD (96 atoms): 1,449 s on 16 vCPUs (Intel Xeon).", "rev-vdW-DF2 search for a saddle and its ends in our DFT code, with the learned potential PET-MAD choosing the steps (96 atoms): 785 s on 16 vCPUs (AMD EPYC).", "rev-vdW-DF2 relaxation of a slab in our DFT code (84 atoms): 53 s on 16 vCPUs (Intel Xeon).", "rev-vdW-DF2 single point on a slab in our DFT code, with a search for lower electronic states, 3 runs (84 to 96 atoms): 25 to 613 s each on 16 vCPUs (AMD EPYC, Intel Xeon).", "r²SCAN+rVV10 single point on a slab in our DFT code, with a search for lower electronic states, 2 runs (84 to 96 atoms): 185 to 214 s each on 16 vCPUs (Intel Xeon).", "optB88-vdW single point on a slab in our DFT code, with a search for lower electronic states, 2 runs (84 to 96 atoms): 37 to 130 s each on 16 vCPUs (AMD EPYC, Intel Xeon).", "RPBE single point on a slab in our DFT code, with a search for lower electronic states, 2 runs (84 to 96 atoms): 56 to 58 s each on 16 vCPUs (Intel Xeon).", "searches for saddles and their ends with a learned potential, and not DFT (96 atoms): 14 s on one shared H100.", "rev-vdW-DF2 force constants of an adsorbate by finite differences in our DFT code, 2 runs (96 atoms): 510 to 960 s each on 16 vCPUs (AMD EPYC, Intel Xeon)."]}